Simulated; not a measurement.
{"formula": "Bi8Te3", "space_group": "R-3m", "property": "surface energy and work function", "of": {"face": "(0 1 -1 2)", "terminations": ["Bi, with Te at 0.33 Å and Bi at 1.09 Å beneath it as cut", "Te, with Bi at 1.09 Å beneath it as cut"]}, "method": {"name": "r²SCAN+rVV10 on a slab", "program": "dft", "known_error": "In our r²SCAN tests, work functions were 0.2 eV too low on average and up to 0.7 (37 faces of 16 crystals), and five elements' mean surface energies within 21% of measurement; compounds' are untested."}, "notes": ["The surface stress is rough: in our test on one face of a metal, it went from 0.8 to 1.9 N/m with the mesh and the thickness.", "Layers, chains or molecules can stay where the learned potential left them, with forces under the limit, so the outer atoms' moves are unsure.", "The cut isn't flat, but goes round some atoms.", "The cut breaks 4.0 Bi–Te (3.08 to 3.26 Å) and 3.0 Bi–Bi (3.06 Å) bonds per nm², besides 4.0 Bi–Te (3.61 Å) and 3.0 Bi–Bi (3.58 Å) contacts, for the two new faces together.", "The slab's two sides differ, so its energy and stress are their means, and any pair of numbers is in the order of the terminations.", "The slab is bare and stoichiometric. A learned potential (PET-OMat) chose its cut and starting positions, from which r²SCAN+rVV10 relaxed it, with its middle held. A reconstruction may have been missed, and no other thickness was tried.", "The values leave out spin–orbit coupling."], "caution": "The crystal's structure or ground state is in some doubt; see the notes after the results.", "values": {"mean_surface_energy_J_per_m2": 0.52, "work_function_eV": [4.18, 4.19], "mean_tensile_surface_stress_averaged_over_directions_N_per_m": 0.7, "outer_atoms_move_out_from_slab_middle_A": [{"Bi": -0.09}, {"Te": -0.15}]}, "structure": {"cell": {"a": 4.474, "c": 66.72}, "sites": [["Bi", "6c", 0, 0, 0.0928], ["Bi", "6c", 0, 0, 0.1789], ["Bi", "6c", 0, 0, 0.363], ["Bi", "6c", 0, 0, 0.4506], ["Te", "3a", 0, 0, 0], ["Te", "6c", 0, 0, 0.2784]], "relaxed_in": "r²SCAN+rVV10", "starting_structure": "a calculated one, made by putting other elements into a structure from the Materials Project or the Crystallography Open Database and relaxing it with the learned potential PET-OMat", "slab": {"atoms": 33, "thickness_A": 11.5, "surface_cell": {"a": 4.47, "b": 22.39, "gamma": 90.0}}}, "ground_state": {"method": "r²SCAN+rVV10", "program": "dft", "energy_above_hull_meV_per_atom": 6, "magnetic_order": "none"}, "notes_on_the_results": {"notes": ["Another cut of this face gives 0.52 J/m², as the mean of its two sides.", "The remaining notes are on the crystal's structure and ground state.", "The ground state's bands, in r²SCAN+rVV10, touch or overlap only slightly, and that functional can close a real gap."]}, "run_times": {"this_property": ["The learned potential PET-OMat, first guess at the structure, which DFT may not use (11 atoms): 15 s on 4 vCPUs (AMD EPYC).", "The learned potential PET-OMat, screening and relaxations of candidate slabs, 3 runs (at most 128 atoms): from 93 s (1 face) to 4.5 min (15 faces) on 16 vCPUs (AMD EPYC), summing to 8.8 min.", "r²SCAN+rVV10 relaxation in a fixed cell, 5 runs (cell with vacuum): from 17 s (11 atoms, 81 k-points, 5 steps) to 3.3 min (66 atoms, 10 k-points, 7 steps) on 16 vCPUs (AMD EPYC), summing to 8.7 min.", "r²SCAN+rVV10 single point, 8 runs: from 7 s (11 atoms, 169 k-points, cell with vacuum) to 2.5 min (66 atoms, 21 k-points, cell with vacuum) on 16 vCPUs (AMD EPYC), summing to 11 min.", "r²SCAN+rVV10 single point (11 atoms, 507 k-points): 41 s on 4 vCPUs (AMD EPYC 9R45).", "Together these used 7.6 vCPU-hours.", "These runs were for 5 cuts of its faces together."]}}